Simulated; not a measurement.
{"formula": "SrZrSe3", "space_group": "Pnma", "property": "surface energy and band edges", "of": {"face": "(0 0 1)", "termination": "Se, with Sr at 0.59 Å beneath it as cut"}, "method": {"name": "r²SCAN+rVV10 on a slab, with HSE06 for the band edges that are marked so", "program": "dft", "known_error": "In our tests on ten faces, ionisation energies were on average 0.4 eV off in HSE06 and 0.8 in r²SCAN, and up to 1.1 and 1.7 too low (MgO), and seven faces' affinities 0.3 and 0.4 eV off on average, and up to 0.9 and 1.2; the surface energy is untested."}, "notes": ["The cut breaks 16.9 Sr–Se (3.18 to 3.23 Å) bonds per nm², for the two new faces together.", "The slab is bare and stoichiometric. A learned potential (PET-OMat) chose its cut and starting positions, from which r²SCAN+rVV10 relaxed it, with its middle held. A reconstruction may have been missed."], "caution": "The crystal's structure or ground state is in some doubt; see the notes after the results.", "values": {"surface_energy_J_per_m2": 0.59, "ionisation_energy_eV": 4.83, "electron_affinity_eV": 4.43, "ionisation_energy_hse06_eV": 5.02, "electron_affinity_hse06_eV": 4.27, "gap_at_face_eV": 0.39, "tensile_surface_stress_averaged_over_directions_N_per_m": -0.2, "outer_atoms_move_out_from_slab_middle_A": {"Se": -0.03}}, "structure": {"cell": {"a": 8.955, "b": 3.968, "c": 14.495}, "sites": [["Sr", "4c", 0.0619, 0.25, 0.1782], ["Zr", "4c", 0.3293, 0.25, 0.9429], ["Se", "4c", 0.2082, 0.25, 0.7813], ["Se", "4c", 0.3398, 0.25, 0.5139], ["Se", "4c", 0.4815, 0.25, 0.108]], "relaxed_in": "r²SCAN+rVV10", "starting_structure": "a calculated one from the Materials Project", "slab": {"atoms": 40, "thickness_A": 29.0, "surface_cell": {"a": 3.97, "b": 8.95, "gamma": 90.0}}}, "ground_state": {"method": "r²SCAN+rVV10", "program": "dft", "energy_above_hull_meV_per_atom": 0, "magnetic_order": "none"}, "notes_on_the_results": {"notes": ["The remaining notes are on the crystal's structure and ground state.", "In r²SCAN+rVV10, a gap as narrow as this crystal's is often half the real one, or less."]}, "run_times": {"this_property": ["The learned potential PET-OMat, first guess at the structure, which DFT may not use (20 atoms): 9 s on 4 vCPUs (Intel Xeon).", "The learned potential PET-OMat, screening and relaxations of candidate slabs, 3 runs (at most 128 atoms): from 28 s (1 face) to 4.7 min (14 faces) on 16 vCPUs, summing to 6.5 min.", "r²SCAN+rVV10 relaxation in a fixed cell (40 atoms, 12 k-points, cell with vacuum, 6 steps): 74 s on 16 vCPUs (Intel Xeon).", "r²SCAN+rVV10 single point (40 atoms, 16 k-points, cell with vacuum): 4 s on one H100 GPU.", "r²SCAN+rVV10 single point, 2 runs (20 atoms): 49 s (96 k-points) and 64 s (80 k-points) on 4 vCPUs (Intel Xeon).", "r²SCAN+rVV10 relaxation in a fixed cell, 5 runs (cell with vacuum): from 19 s (20 atoms, 18 k-points, 5 steps) to 1.8 min (60 atoms, 12 k-points, 6 steps) on 16 vCPUs (AMD EPYC), summing to 5.1 min.", "r²SCAN+rVV10 single point, 7 runs: from 14 s (40 atoms, 5 k-points, cell with vacuum) to 74 s (60 atoms, 16 k-points, cell with vacuum) on 16 vCPUs (AMD EPYC), summing to 4.3 min.", "r²SCAN+rVV10 single point (20 atoms, 10 k-points, cell with vacuum): 25 s on 4 vCPUs (AMD EPYC).", "r²SCAN+rVV10 single point with band energies, 3 runs (cell with vacuum): from 1.9 min to 2.2 min (both of those: 60 atoms, 16 k-points, bands at 21 k-points) on 16 vCPUs (AMD EPYC), summing to 6.2 min.", "r²SCAN+rVV10 single point with band energies, 2 runs (20 atoms, bands at 1 k-point): 21 s (32 k-points) and 22 s (42 k-points) on 4 vCPUs (AMD EPYC).", "HSE06 single point (20 atoms, 32 k-points): 35 s on 32 vCPUs (AMD EPYC).", "HSE06 single point, 2 runs (cell with vacuum): 65 s (20 atoms, 10 k-points) and 92 s (40 atoms, 5 k-points) on 16 vCPUs (AMD EPYC).", "Together these used 7.4 vCPU-hours and 4 s of an H100.", "These runs were for 3 cuts of its faces together."]}}